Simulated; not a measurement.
{"formula": "Li4BeF6", "space_group": "Cc", "property": "band gap", "method": {"name": "HSE06, without phonons or spin–orbit coupling, but for the values that name the coupling", "program": "dft"}, "structure": {"cell": {"a": 9.331, "b": 5.343, "c": 9.378, "beta": 110.71}, "sites": [["Li", "4a", 0, 0.0917, 0], ["Li", "4a", 0.1371, 0.28, 0.3401], ["Li", "4a", 0.3172, 0.3932, 0.681], ["Li", "4a", 0.3444, 0.1094, 0.9914], ["Be", "4a", 0.0717, 0.2297, 0.7486], ["F", "4a", 0.1272, 0.4684, 0.6925], ["F", "4a", 0.1332, 0.0105, 0.1997], ["F", "4a", 0.1356, 0.2385, 0.9234], ["F", "4a", 0.3244, 0.2405, 0.503], ["F", "4a", 0.397, 0.2836, 0.1782], ["F", "4a", 0.4502, 0.2907, 0.8792]], "relaxed_in": "r²SCAN", "starting_structure": "a calculated one from the Alexandria database"}, "values": {"band_gap_eV": 10.3, "gap_type": "direct", "valence_top_at": "Γ", "conduction_bottom_at": "Γ", "least_direct_gap_eV": 10.3, "band_gap_with_spin_orbit_eV": 10.29}, "ground_state": {"method": "r²SCAN", "program": "dft", "energy_above_hull_meV_per_atom": 46, "band_gap_eV": 8.88, "magnetic_order": "none"}, "notes_on_the_results": {"notes": ["The gap with spin–orbit coupling is HSE06's, less the 0.01 eV that the coupling takes from the gap in r²SCAN on this structure."], "on_the_method": {"known_error": "In our tests on 19 halides to which it gave over 6 eV, HSE06 was 2 eV narrower than the measured gap on average."}}, "run_times": {"this_property": ["HSE06 single point with band energies (22 atoms, 24 k-points, bands at 3 k-points): 17 s on 16 vCPUs (Intel Xeon).", "r²SCAN+SOC single point with band energies (22 atoms, 50 k-points, with a search for the band edges over many further k-points): 30 s on 16 vCPUs (Intel Xeon).", "Together these used 13 vCPU-minutes.", "Of these, the runs added for a study of the band edges with spin–orbit coupling (methods run: r²SCAN+SOC) used 8.0 vCPU-minutes.", "A calculation may also rest on runs that weren't added for it."]}}